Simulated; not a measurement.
{"formula": "SrBiBS4", "space_group": "P2_1/m", "property": "point defect", "of": {"defect": "B vacancy"}, "method": {"name": "r²SCAN supercell at one k-point, searched from several starting structures in PBEsol, corrected for its size, and set against HSE06's band edges", "program": "VASP 6.6.1, with our DFT code for the band edges and the permittivity, and pydefect 0.10.1 for the correction"}, "notes": ["Charges from +3 to −3 were calculated, in a supercell of 56 atoms whose images lie 10.7 Å apart. There, at one mean-value k-point, away from Γ, VASP relaxed 33 defect structures with PBEsol, and then, with r²SCAN, the best at each charge that the defect held. A relaxation stops, often at its first step in the second functional, once it is predicted to gain under 4 meV more in the first or 8 meV in the second, and that gain is counted. One that runs out of steps may have up to 50 meV left. The size correction (after Kumagai and Oba) uses a static permittivity taken as 18 to over 200 by axis. In our DFT code's perturbation theory with r²SCAN a polar vibration is imaginary, at 78i cm⁻¹, so the crystal has no static permittivity of its own, and that vibration is taken as real and very soft.", "The band edges are HSE06's, by our DFT code, 2.4 eV apart. Aligned by the mean electrostatic potential, HSE06's valence-band top lies 0.39 eV below r²SCAN's, and its conduction-band bottom 0.08 eV above r²SCAN's, whose gap is 1.96 eV with the supercell's settings. These values leave out spin–orbit coupling, which narrows the ground state's gap by 0.39 eV. Unless it is said below, a deep level stays put while those edges move, so its depth changes by that edge's shift.", "The remaining notes are on the crystal's structure and ground state.", "Without spin–orbit coupling, the gap in r²SCAN of a compound of Pb, Bi or Po can be far wider than the real one, as it is in PbTe and Bi₂Te₃.", "With spin–orbit coupling a gap in r²SCAN is usually too narrow, so it needn't be nearer the real one than the gap without."], "caution": "Some of these results are doubtful; see the notes after them.", "structure": {"cell": {"a": 6.342, "b": 6.348, "c": 8.016, "beta": 107.9}, "sites": [["Sr", "2e", 0.2142, 0.25, 0.4311], ["Bi", "2e", 0.2631, 0.25, 0.9578], ["B", "2e", 0.7151, 0.25, 0.8028], ["S", "2e", 0.89, 0.25, 0.0527], ["S", "2e", 0.9069, 0.25, 0.6513], ["S", "4f", 0.4772, 0.5106, 0.2465]], "relaxed_in": "r²SCAN", "starting_structure": "a calculated one from the Alexandria database"}, "values": {"stable_charges": null, "transition_levels": null, "formation_energy_with_fermi_level_at_valence_band_top_eV": null, "formation_energy_with_fermi_level_in_mid_gap_eV": null}, "ground_state": {"method": "r²SCAN", "program": "our DFT code", "energy_above_hull_meV_per_atom": 40, "magnetic_order": "none"}, "notes_on_the_results": {"notes": ["By its imaginary polar vibration the perfect crystal would distort at 0 K, and these numbers are for the undistorted form.", "The defect's levels aren't settled, since the perfect crystal itself gains by the distortion that the defect sets off.", "What follows is what came out all the same, and none of it is settled. Started from the distortion around one of the defect's states, the perfect supercell falls by 0.63 eV in PBEsol, and each state's energy may hold a gain of that kind. As the Fermi level rises through the gap, the defect's charge goes from +3 to +1, then −1, then −3. (+3/+1) lies 0.69 eV above the valence-band top and 1.73 eV below the conduction-band bottom. It takes more than one electron at once (negative U), and there the charge +2 lies 0.25 eV higher. (+1/−1) lies 0.97 eV above the valence-band top and 1.45 eV below the conduction-band bottom. It takes more than one electron at once (negative U), and there the charge 0 lies 0.50 eV higher. (−1/−3) lies 1.36 eV above the valence-band top and 1.06 eV below the conduction-band bottom. It takes more than one electron at once (negative U), and there the charge −2 lies 0.45 eV higher with its hole self-trapped (and its self-interaction taken out).", "At a charge of −3, its 4 nearest S (at first 1.91 to 1.97 Å away) move by 0.2 to 0.6 Å outwards. At a charge of −1, its 4 nearest S (at first 1.91 to 1.97 Å away) move by up to 0.4 Å outwards and 0.2 Å inwards, and two S have formed a bond of 2.10 Å. At a charge of +1, one S atom nearby moves 1.4 Å towards the site, and then has 2 S at 2.04 Å. At a charge of +3, one S atom nearby moves 1.7 Å, into the empty site, and then has 3 S at 2.04 to 2.07 Å.", "Formation energy, not settled: 0.07 eV with the Fermi level in mid-gap (−2.05 eV at the valence-band top and −3.27 eV at the conduction-band bottom), under the conditions of growth that favour the defect most, with a chemical potential, counted from the element at 0 K, of −1.24 eV for B, in equilibrium with solid Bi₂S₃ from the Materials Project, solid SrB₂S₄ from the Materials Project, solid Sr₄Bi₆S₁₃ (structure by analogy) and solid BS₂. Under the conditions that favour it least, it costs 0.97 eV more. Where the energy is below zero, the defect would form until it had moved the Fermi level. These energies put the crystal 40 meV per atom above its competing phases of other formulas, so it is taken as level with them, which narrows the chemical potentials' range or fixes them.", "At a charge of 0 the defect can capture a hole from the valence-band top, which frees 1.47 eV. Its luminescence isn't settled, since its levels aren't, so these numbers are only for information. The atoms then move, by 5.5 amu^½ Å in mass-weighted distance, and give 1.44 eV to phonons, so the emission peaks at 0.03 eV. Of that relaxation, 0.16 eV is the correction for the cell's size, mostly for the ions' polarisation beyond it. The motion and its forces are only those within the cell. By the forces that set off that motion, the phonons' mean energy is 12 meV, and so the Huang–Rhys factor is 120. That makes the band 0.31 eV wide at half its height in the cold, and 0.65 eV at 300 K. The two states' parabolas cross 0.00 eV up, which is the classical barrier to capture without light. Any error in HSE06's gap passes into these energies. This capture is at the level (+1/0), 1.47 eV above the valence-band top and 0.95 eV below the conduction-band bottom. That isn't among the levels above, since the state at a charge of 0 misses being stable by 0.50 eV where it comes nearest. In that state, with one unpaired electron and 77% of the atoms' spin on two S, its 4 nearest S (at first 1.91 to 1.97 Å away) move by up to 0.4 Å outwards and 0.6 Å inwards, and two S have formed a bond of 2.05 Å.", "At a charge of +1 at least one starting structure didn't settle, or rearranged the whole cell, and is left out. At a charge of −1 or above, the vacancy's holes can bond the anions around it in many ways. So further starting structures brought those anions together, or moved one towards the empty site. The most promising new structures, if any, were also relaxed in r²SCAN, and count where it finds them clearly lower. A still lower one isn't ruled out.", "At a charge of +3 it has in effect become S on B's site beside a vacancy of S. No barrier to that change was calculated, so a plain vacancy may persist, with other levels. Only the nearest neighbours are listed, so longer bonds may be left out."], "on_the_method": {"known_error": "This sort of defect wasn't checked systematically, but donors' levels deeper than 0.1 eV were 0.4 eV from measured ones on average, and anion vacancies' 0.6 eV; formation energies were 0.5 eV off for Schottky and Frenkel pairs, nearly all in halides, and a like calculation of neutral oxygen vacancies was 0.8 eV off."}}, "run_times": {"this_property": ["Our DFT code, r²SCAN single point (14 atoms, 30 k-points): 7 s on 4 vCPUs (AMD EPYC).", "Our DFT code, HSE06 single point with band energies (14 atoms, 30 k-points, bands at 7 k-points): 3.1 min on 16 vCPUs (Intel Xeon).", "Our DFT code, r²SCAN single point with band energies (14 atoms, 60 k-points, bands at 4 k-points): 17 s on 4 vCPUs (Intel Xeon).", "Our DFT code, r²SCAN DFPT Γ-point phonons, permittivity and Born charges with their ground state (14 atoms, 60 k-points, further k-points of its own for the field's response): 66 s on 16 vCPUs (Intel Xeon).", "pydefect, finite-size charge corrections, 45 runs: 2 to 11 s each on 4 vCPUs, summing to 2.7 min.", "Its runs, timed or not, include those on the perfect crystal, and any on an element, but not those behind its hull of competing phases."]}}